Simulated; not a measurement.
{"formula": "Ba3RhO6", "space_group": "C2/m", "property": "magnetocrystalline anisotropy and orbital moments", "method": {"name": "r²SCAN with spin–orbit coupling, in the projected form, by second variation", "program": "dft", "known_error": "Our tests hardly cover such a crystal, and so don't give its error. r²SCAN has no unique form for spins that can tilt. On 60 random magnets with small cells, in the DFT code but with older PAW data and coarser k-meshes, the spin–orbit part in its multicollinear form, which we trust less, differed from the projected form's by a median of 21%, and had the other sign for 6. In the projected form, second variation came within 10% of self-consistent runs for 56 of the 58 of those that had both."}, "notes": ["These values belong to the calculated collinear order, which may well not be the real one, and another order would have others.", "In the calculated order, spins are opposed in half of the Rh–Rh pairs at 6.03 Å and in all at 6.04 Å. The real crystal's pattern can be another.", "With 4d and 5d ions we have set three insulators against measurements, whose sizes are uncertain by a factor of two or three. For SrRu₂O₆ and NaOsO₃ r²SCAN gave the measured easy axis, but a smaller size, by up to about five times, or fifteen with canting left out. For (NH₄)₂ReF₆, with rubidium standing in for its ammonium, it gave about twice the size that a powder's susceptibility suggests, and the other sign.", "The anisotropy is for 0 K, and includes the dipolar energy. We haven't tested the orbital moments against measurements.", "An element's sites are numbered as they come in the structure.", "The remaining notes are on the crystal's structure and ground state.", "r²SCAN can choose the wrong magnetic order, or give one to a crystal that really has none."], "caution": "The crystal's structure or ground state is in some doubt; see the notes after the results.", "structure": {"cell": {"a": 10.429, "b": 6.042, "c": 6.323, "beta": 123.17}, "sites": [["Ba", "2a", 0, 0, 0], ["Ba", "4i", 0.2403, 0, 0.725], ["Rh", "2d", 0, 0.5, 0.5], ["O", "4i", 0.2931, 0, 0.2062], ["O", "8j", 0.0545, 0.2745, 0.3455]], "relaxed_in": "r²SCAN", "starting_structure": "a calculated one from the Alexandria database"}, "values": {"anisotropy_constant_MJ_per_m3": 0.12, "anisotropy_energy_meV_per_magnetic_atom": 0.12, "easy_axis": "[0.25 1 −0.41]", "hard_axis": "[0.45 0.18 1]", "direction_is_clear_of_the_known_error": null, "orbital_moments_μB": {"spins along [0.25 1 −0.41]": {"Rh": 0.009, "O1": 0.011, "O2": 0.004}, "spins along [−0.79 1 0.14]": {"Rh": 0.009, "O1": 0.008, "O2": 0.005}}}, "ground_state": {"method": "r²SCAN", "program": "dft", "energy_above_hull_meV_per_atom": 43, "magnetic_order": "antiferromagnetic"}, "notes_on_the_results": {"notes": ["These values may be far off, even in sign, since it is an insulator whose Rh has a d orbital of the minority spin that is 54% full.", "Spin–orbit coupling is added to the collinear state by second variation. In r²SCAN the spin moments within atomic spheres are Rh ±1.30, O1 ±0.21, O2 ±0.16 μB. Without spin–orbit coupling, and on a rough k-mesh, the gap is about 0.6 eV.", "The easiest direction comes out as [0.25 1 −0.41]. Spins along [−0.79 1 0.14] cost 0.121 meV per magnetic atom more, and along [0.45 0.18 1], the hardest, 0.304. The barrier between the first two is K = 0.117 MJ/m³, to within about 0.006 from the k-points and their smearing. In our tests on insulators semilocal functionals have missed by as much as this K, so which direction is easiest is in some doubt. The order has less symmetry than the crystal, and this is for the domain whose spins are reversed by the shortest step along [110] and kept by that along [1 −1 0].", "In meV per magnetic atom, the energy along [−0.79 1 0.14] less that along [0.25 1 −0.41] is made of +0.131 from spin–orbit coupling in second variation and −0.010 from the dipolar fields between the atoms (without a sample's shape). Half the change in each element's spin–orbit energy is Ba +0.038, Rh +0.060, O +0.023. That splits what two elements cause together equally between them, and would add up to the first part if second order were exact.", "Orbital moments are means over a site's atoms, projected on orthogonalised (Löwdin) atomic orbitals, in second variation, and positive where parallel to the atom's spin.", "The dipolar part is summed over the spin density of the run without spin–orbit coupling. It leaves out each atom's field on itself, taking an atom to be all the points that lie nearest to it. With touching spheres as the atoms, it would be −0.009 meV per magnetic atom, in place of −0.010.", "In its projected form, r²SCAN sees the spin density only along the direction that is being tested, so a tilt of the spins away from that direction has no exchange field.", "The finest k-mesh has 432 points, with a smearing of 0.05 eV. The directions are compared by their free energies at that smearing. The PAW data and the cutoff, of 594 eV, are the defaults of the DFT code.", "The remaining notes are on the crystal's structure and ground state.", "Without a U, the gap in r²SCAN of a compound with moments on an open d shell can be several times too narrow.", "The ground state leaves out spin–orbit coupling, which is strong on Rh, and can change or remove the moments, and with them the order and any gap."]}, "run_times": {"this_property": ["r²SCAN single point (20 atoms, 54 k-points, spin-polarised): 39 s on 8 vCPUs (Intel Xeon).", "NumPy and SciPy, dipolar sum over the spin density: 18 s on 8 vCPUs (Intel Xeon).", "r²SCAN single point with force-theorem magnetic anisotropy, continued from the converged state (20 atoms, 54 k-points, 432-point k-mesh for the non-self-consistent bands, spin-polarised): 13 min on 8 vCPUs (Intel Xeon).", "Together these used 1.8 vCPU-hours."]}}